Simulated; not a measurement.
{"formula": "LaAu2In4", "space_group": "Pnma", "property": "Bader charges", "method": {"name": "r²SCAN, with Bader's analysis of the density", "program": "our DFT code", "known_error": "In our tests on over 100 crystals, our DFT code's and VASP's mean charges of an element differed by 0.01 e in the median, and by about 0.3 e at most, in perchlorates, where our DFT code's match a calculation with all the electrons."}, "notes": ["Sites are numbered by element in the order of the structure's list, and are given only where an element's atoms differ by 0.05 e or more.", "A Bader charge is not an oxidation state: in a salt it's usually smaller, and in an alloy it also counts how the atoms share the space.", "Our own script averages the atoms' charges, and gives any maximum of the density on a bond between two like atoms of a non-metal or metalloid to those atoms.", "Electrons between the atoms, as in an electride, count as an atom's unless the density has a maximum there.", "The values leave out spin–orbit coupling."], "values": {"mean_charges_e": {"La": 1.44, "Au": -1.23, "In": 0.25}, "charges_of_unlike_sites_e": {"In1": 0.49, "In2": 0.11, "In3": 0.28, "In4": 0.13}, "mean_basin_volumes_Å3": {"La": 23.5, "Au": 26.3, "In": 22.0}}, "structure": {"cell": {"a": 18.626, "b": 4.715, "c": 7.481}, "sites": [["La", "4c", 0.1415, 0.25, 0.0233], ["Au", "4c", 0.2162, 0.25, 0.5334], ["Au", "4c", 0.4634, 0.25, 0.7434], ["In", "4c", 0.0659, 0.25, 0.4815], ["In", "4c", 0.3106, 0.25, 0.2337], ["In", "4c", 0.316, 0.25, 0.8258], ["In", "4c", 0.4648, 0.25, 0.3564]], "relaxed_in": "r²SCAN", "starting_structure": "a measured one from the Crystallography Open Database"}, "ground_state": {"method": "r²SCAN", "program": "our DFT code", "energy_above_hull_meV_per_atom": 0, "magnetic_order": "none"}, "run_times": {"this_property": ["Our DFT code, r²SCAN single point with Bader charges (28 atoms, 140 k-points): 44 s on 16 vCPUs (AMD EPYC)."]}}